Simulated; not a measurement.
{"material": "amorphous Ga₀.₆Si₀.₄O₁.₇ on 4H-SiC", "family": "amorphous insulators on GaN and silicon carbide", "design": {"channel": "4H-SiC", "host": "Ga", "guest": "Si", "share": 0.4, "nitrogen": 0}, "what": "one periodic stack of amorphous Ga₀.₆Si₀.₄O₁.₇ and 4H-SiC(0001), with two interfaces", "formula": "Ga24C120H24O80Si136", "method": "Quenched from the melt with the learned potential PET-MAD, and partly relaxed in r²SCAN with the channel's inner planes held. The barriers use this stack's line-up, HSE06 edges for the channel, and dielectric-dependent PBE0 edges for the vibrating glass. The channel is two mirrored halves, whose backs are capped with hydrogen and face each other across a gap.", "check_against_measurements": {"summary": "Barriers for holes were compared with 18 photoemission values from three groups, mostly of simple oxides on GaN. A change of insulator within one group's values was 0.63 eV off, against 1.03 eV for predicting no change, but among the metal oxides alone it was hardly better than predicting no change. Barriers for electrons failed the same check (1.6 eV off, no better than no change), and oxynitrides, the interface's own dipole and the other properties are unchecked.", "properties": {"barrier for holes": {"bar": "missed, with an error in a change of 0.63 eV, where 0.5 was allowed and predicting no change gives 1.03", "least_change_taken_as_resolved": "0.65 eV"}}, "failed": {"barrier for electrons": "an error in a change of 1.63 eV, against a bar of 0.50 and 1.60 for predicting no change"}}, "known_limit": "Against 12 measured cases on GaN and SiC, ten of this method's conduction edges were within about 0.8 eV, as often high as low. MgO's was about 3 eV too low, and that of an oxide of Al and Ti 1.5 eV too high. So a change in the barrier for electrons between insulators was no better than predicting none.", "caveats": ["By our own rule, a cell is partly crystallised if its cations' strongest Bragg peak is over half a perfect crystal's. Glassy ones have 0.15 to 0.4 of it, and some lie between.", "The hybrid's gaps of these glasses can miss those of real films by about 2 eV either way. Silica's is 9.9 eV against a measured 8.9 (Afanas'ev and Stesmans, 2000), and MgO's barriers on GaN are 2.3 eV for holes and 0.1 for electrons, against a measured 1.2 and 2.8 (Supardan and colleagues, 2019)."], "quench_ps": 13.8, "partly_crystallised": false, "strongest_bragg_peak_of_the_cations": 0.237, "barriers_ev": {"electrons": 0.091, "holes": 3.16}, "r2scan_gap_at_one_k_point_ev": 2.464, "largest_force_left_ev_angstrom": 0.105, "structure_from_learned_potential": {"lattice_angstrom": [[9.228, 5.328, 0.0], [-9.228, 5.328, 0.0], [0.0, 0.0, 44.825]], "sites_fractional": [["Si", 0.0014, 0.5095, 0.6135], ["Si", 0.1682, 0.8417, 0.6112], ["Si", 0.999, 0.008, 0.6108], ["Si", 0.1753, 0.3471, 0.6144], ["Si", 0.3359, 0.674, 0.6096], ["Si", 0.3357, 0.1716, 0.6117], ["Si", 0.4988, 0.5069, 0.6123], ["Si", 0.6698, 0.8404, 0.6113], ["Si", 0.4992, 0.0029, 0.61], ["Si", 0.6685, 0.339, 0.6119], ["Si", 0.83, 0.6662, 0.613], ["Si", 0.8319, 0.1694, 0.6104], ["C", 0.1675, 0.6733, 0.5975], ["C", 0.3335, 0.0043, 0.5966], ["C", 0.1686, 0.1751, 0.5987], ["C", 0.3351, 0.5056, 0.5966], ["C", 0.5033, 0.8385, 0.5967], ["C", 0.5022, 0.3408, 0.5983], ["C", 0.667, 0.6708, 0.5986], ["C", 0.8332, 0.0051, 0.5958], ["C", 0.6672, 0.1719, 0.5971], ["C", 0.8339, 0.504, 0.5976], ["C", 0.9972, 0.8365, 0.5986], ["C", 0.0028, 0.3396, 0.6002], ["Si", 0.1664, 0.6677, 0.5554], ["Si", 0.333, 0.0004, 0.555], ["Si", 0.1671, 0.1688, 0.5559], ["Si", 0.3334, 0.5001, 0.5551], ["Si", 0.5008, 0.8341, 0.5549], ["Si", 0.5005, 0.335, 0.5558], ["Si", 0.6666, 0.667, 0.5557], ["Si", 0.8331, 0.0007, 0.5546], ["Si", 0.6668, 0.1678, 0.5551], ["Si", 0.8335, 0.5007, 0.5556], ["Si", 0.9991, 0.8334, 0.5557], ["Si", 0.001, 0.3347, 0.5563], ["C", 0.1667, 0.5, 0.5413], ["C", 0.3333, 0.8333, 0.5413], ["C", 0.1667, 1.0, 0.5413], ["C", 0.3333, 0.3333, 0.5413], ["C", 0.5, 0.6667, 0.5413], ["C", 0.5, 0.1667, 0.5413], ["C", 0.6667, 0.5, 0.5413], ["C", 0.8333, 0.8333, 0.5413], ["C", 0.6667, 1.0, 0.5413], ["C", 0.8333, 0.3333, 0.5413], ["C", 0.0, 0.6667, 0.5413], ["C", 0.0, 0.1667, 0.5413], ["Si", 0.1667, 0.5, 0.499], ["Si", 0.3333, 0.8333, 0.499], ["Si", 0.1667, 1.0, 0.499], ["Si", 0.3333, 0.3333, 0.499], ["Si", 0.5, 0.6667, 0.499], ["Si", 0.5, 0.1667, 0.499], ["Si", 0.6667, 0.5, 0.499], ["Si", 0.8333, 0.8333, 0.499], ["Si", 0.6667, 1.0, 0.499], ["Si", 0.8333, 0.3333, 0.499], ["Si", 0.0, 0.6667, 0.499], ["Si", 0.0, 0.1667, 0.499], ["C", 0.1667, 0.6667, 0.485], ["C", 0.3333, 0.0, 0.485], ["C", 0.1667, 0.1667, 0.485], ["C", 0.3333, 0.5, 0.485], ["C", 0.5, 0.8333, 0.485], ["C", 0.5, 0.3333, 0.485], ["C", 0.6667, 0.6667, 0.485], ["C", 0.8333, 0.0, 0.485], ["C", 0.6667, 0.1667, 0.485], ["C", 0.8333, 0.5, 0.485], ["C", 0.0, 0.8333, 0.485], ["C", 0.0, 0.3333, 0.485], ["Si", 0.1667, 0.6667, 0.4428], ["Si", 0.3333, 0.0, 0.4428], ["Si", 0.1667, 0.1667, 0.4428], ["Si", 0.3333, 0.5, 0.4428], ["Si", 0.5, 0.8333, 0.4428], ["Si", 0.5, 0.3333, 0.4428], ["Si", 0.6667, 0.6667, 0.4428], ["Si", 0.8333, 0.0, 0.4428], ["Si", 0.6667, 0.1667, 0.4428], ["Si", 0.8333, 0.5, 0.4428], ["Si", 0.0, 0.8333, 0.4428], ["Si", 0.0, 0.3333, 0.4428], ["C", 1.0, 0.5, 0.4289], ["C", 0.1667, 0.8333, 0.4289], ["C", 0.0, 0.0, 0.4289], ["C", 0.1667, 0.3333, 0.4289], ["C", 0.3333, 0.6667, 0.4289], ["C", 0.3333, 0.1667, 0.4289], ["C", 0.5, 0.5, 0.4289], ["C", 0.6667, 0.8333, 0.4289], ["C", 0.5, 1.0, 0.4289], ["C", 0.6667, 0.3333, 0.4289], ["C", 0.8333, 0.6667, 0.4289], ["C", 0.8333, 0.1667, 0.4289], ["Si", 1.0, 0.5, 0.3867], ["Si", 0.1667, 0.8333, 0.3867], ["Si", 0.0, 0.0, 0.3867], ["Si", 0.1667, 0.3333, 0.3867], ["Si", 0.3333, 0.6667, 0.3867], ["Si", 0.3333, 0.1667, 0.3867], ["Si", 0.5, 0.5, 0.3867], ["Si", 0.6667, 0.8333, 0.3867], ["Si", 0.5, 1.0, 0.3867], ["Si", 0.6667, 0.3333, 0.3867], ["Si", 0.8333, 0.6667, 0.3867], ["Si", 0.8333, 0.1667, 0.3867], ["C", 0.1667, 0.6667, 0.3726], ["C", 0.3333, 0.0, 0.3726], ["C", 0.1667, 0.1667, 0.3726], ["C", 0.3333, 0.5, 0.3726], ["C", 0.5, 0.8333, 0.3726], ["C", 0.5, 0.3333, 0.3726], ["C", 0.6667, 0.6667, 0.3726], ["C", 0.8333, 0.0, 0.3726], ["C", 0.6667, 0.1667, 0.3726], ["C", 0.8333, 0.5, 0.3726], ["C", 0.0, 0.8333, 0.3726], ["C", 0.0, 0.3333, 0.3726], ["H", 0.1667, 0.6667, 0.3487], ["H", 0.3333, 0.0, 0.3487], ["H", 0.1667, 0.1667, 0.3487], ["H", 0.3333, 0.5, 0.3487], ["H", 0.5, 0.8333, 0.3487], ["H", 0.5, 0.3333, 0.3487], ["H", 0.6667, 0.6667, 0.3487], ["H", 0.8333, 0.0, 0.3487], ["H", 0.6667, 0.1667, 0.3487], ["H", 0.8333, 0.5, 0.3487], ["H", 0.0, 0.8333, 0.3487], ["H", 0.0, 0.3333, 0.3487], ["Si", 0.0012, 0.4967, 0.9995], ["Si", 0.1636, 0.829, 0.001], ["Si", 0.0019, 0.9965, 0.0023], ["Si", 0.1677, 0.3331, 0.9998], ["Si", 0.335, 0.6651, 0.9991], ["Si", 0.3334, 0.1649, 0.0014], ["Si", 0.4991, 0.4937, 1.0], ["Si", 0.6674, 0.8287, 0.9999], ["Si", 0.4974, 0.9931, 0.9978], ["Si", 0.6691, 0.3305, 0.999], ["Si", 0.8368, 0.6608, 0.9991], ["Si", 0.8349, 0.1604, 0.9982], ["C", 0.1672, 0.664, 0.0138], ["C", 0.3321, 0.9964, 0.0136], ["C", 0.1672, 0.1666, 0.0146], ["C", 0.3348, 0.4986, 0.0137], ["C", 0.5003, 0.83, 0.0135], ["C", 0.5014, 0.3297, 0.0142], ["C", 0.6679, 0.6606, 0.0128], ["C", 0.8343, 0.9965, 0.0145], ["C", 0.6665, 0.1615, 0.0119], ["C", 0.8355, 0.4963, 0.014], ["C", 0.9986, 0.8284, 0.0147], ["C", 0.9999, 0.3303, 0.013], ["Si", 0.1668, 0.6662, 0.056], ["Si", 0.3334, 0.9993, 0.056], ["Si", 0.1667, 0.1672, 0.0565], ["Si", 0.3338, 0.5002, 0.0559], ["Si", 0.5, 0.8329, 0.0557], ["Si", 0.5005, 0.3329, 0.0562], ["Si", 0.667, 0.6655, 0.0556], ["Si", 0.8332, 0.9997, 0.0562], ["Si", 0.6666, 0.1655, 0.055], ["Si", 0.8338, 0.4994, 0.0559], ["Si", 0.9993, 0.8319, 0.0566], ["Si", 0.9996, 0.3327, 0.0557], ["C", 0.1667, 0.5, 0.0701], ["C", 0.3333, 0.8333, 0.0701], ["C", 0.1667, 1.0, 0.0701], ["C", 0.3333, 0.3333, 0.0701], ["C", 0.5, 0.6667, 0.0701], ["C", 0.5, 0.1667, 0.0701], ["C", 0.6667, 0.5, 0.0701], ["C", 0.8333, 0.8333, 0.0701], ["C", 0.6667, 1.0, 0.0701], ["C", 0.8333, 0.3333, 0.0701], ["C", 0.0, 0.6667, 0.0701], ["C", 0.0, 0.1667, 0.0701], ["Si", 0.1667, 0.5, 0.1123], ["Si", 0.3333, 0.8333, 0.1123], ["Si", 0.1667, 1.0, 0.1123], ["Si", 0.3333, 0.3333, 0.1123], ["Si", 0.5, 0.6667, 0.1123], ["Si", 0.5, 0.1667, 0.1123], ["Si", 0.6667, 0.5, 0.1123], ["Si", 0.8333, 0.8333, 0.1123], ["Si", 0.6667, 1.0, 0.1123], ["Si", 0.8333, 0.3333, 0.1123], ["Si", 0.0, 0.6667, 0.1123], ["Si", 0.0, 0.1667, 0.1123], ["C", 0.1667, 0.6667, 0.1264], ["C", 0.3333, 0.0, 0.1264], ["C", 0.1667, 0.1667, 0.1264], ["C", 0.3333, 0.5, 0.1264], ["C", 0.5, 0.8333, 0.1264], ["C", 0.5, 0.3333, 0.1264], ["C", 0.6667, 0.6667, 0.1264], ["C", 0.8333, 0.0, 0.1264], ["C", 0.6667, 0.1667, 0.1264], ["C", 0.8333, 0.5, 0.1264], ["C", 0.0, 0.8333, 0.1264], ["C", 0.0, 0.3333, 0.1264], ["Si", 0.1667, 0.6667, 0.1685], ["Si", 0.3333, 0.0, 0.1685], ["Si", 0.1667, 0.1667, 0.1685], ["Si", 0.3333, 0.5, 0.1685], ["Si", 0.5, 0.8333, 0.1685], ["Si", 0.5, 0.3333, 0.1685], ["Si", 0.6667, 0.6667, 0.1685], ["Si", 0.8333, 0.0, 0.1685], ["Si", 0.6667, 0.1667, 0.1685], ["Si", 0.8333, 0.5, 0.1685], ["Si", 0.0, 0.8333, 0.1685], ["Si", 0.0, 0.3333, 0.1685], ["C", 1.0, 0.5, 0.1824], ["C", 0.1667, 0.8333, 0.1824], ["C", 0.0, 0.0, 0.1824], ["C", 0.1667, 0.3333, 0.1824], ["C", 0.3333, 0.6667, 0.1824], ["C", 0.3333, 0.1667, 0.1824], ["C", 0.5, 0.5, 0.1824], ["C", 0.6667, 0.8333, 0.1824], ["C", 0.5, 1.0, 0.1824], ["C", 0.6667, 0.3333, 0.1824], ["C", 0.8333, 0.6667, 0.1824], ["C", 0.8333, 0.1667, 0.1824], ["Si", 1.0, 0.5, 0.2247], ["Si", 0.1667, 0.8333, 0.2247], ["Si", 0.0, 0.0, 0.2247], ["Si", 0.1667, 0.3333, 0.2247], ["Si", 0.3333, 0.6667, 0.2247], ["Si", 0.3333, 0.1667, 0.2247], ["Si", 0.5, 0.5, 0.2247], ["Si", 0.6667, 0.8333, 0.2247], ["Si", 0.5, 1.0, 0.2247], ["Si", 0.6667, 0.3333, 0.2247], ["Si", 0.8333, 0.6667, 0.2247], ["Si", 0.8333, 0.1667, 0.2247], ["C", 0.1667, 0.6667, 0.2388], ["C", 0.3333, 0.0, 0.2388], ["C", 0.1667, 0.1667, 0.2388], ["C", 0.3333, 0.5, 0.2388], ["C", 0.5, 0.8333, 0.2388], ["C", 0.5, 0.3333, 0.2388], ["C", 0.6667, 0.6667, 0.2388], ["C", 0.8333, 0.0, 0.2388], ["C", 0.6667, 0.1667, 0.2388], ["C", 0.8333, 0.5, 0.2388], ["C", 0.0, 0.8333, 0.2388], ["C", 0.0, 0.3333, 0.2388], ["H", 0.1667, 0.6667, 0.2626], ["H", 0.3333, 0.0, 0.2626], ["H", 0.1667, 0.1667, 0.2626], ["H", 0.3333, 0.5, 0.2626], ["H", 0.5, 0.8333, 0.2626], ["H", 0.5, 0.3333, 0.2626], ["H", 0.6667, 0.6667, 0.2626], ["H", 0.8333, 0.0, 0.2626], ["H", 0.6667, 0.1667, 0.2626], ["H", 0.8333, 0.5, 0.2626], ["H", 0.0, 0.8333, 0.2626], ["H", 0.0, 0.3333, 0.2626], ["O", 0.429, 0.8711, 0.8949], ["Ga", 0.6393, 0.4624, 0.9411], ["O", 0.1304, 0.0147, 0.693], ["O", 0.4479, 0.0981, 0.6968], ["O", 0.3427, 0.1707, 0.6471], ["O", 0.6668, 0.1373, 0.8081], ["O", 0.7382, 0.6049, 0.7576], ["O", 0.6795, 0.8323, 0.9641], ["O", 0.5909, 0.5922, 0.813], ["O", 0.6736, 0.3901, 0.8631], ["O", 0.8932, 0.6345, 0.8276], ["O", 0.6765, 0.3423, 0.963], ["Si", 0.9842, 0.0006, 0.8216], ["Ga", 0.3449, 0.8454, 0.9367], ["Si", 0.3365, 0.4613, 0.8789], ["O", 0.3286, 0.1522, 0.8671], ["O", 0.089, 0.5074, 0.8437], ["O", 0.8568, 0.9038, 0.9132], ["Ga", 0.2812, 0.024, 0.674], ["Ga", 0.8084, 0.5885, 0.8683], ["O", 0.2888, 0.2554, 0.8], ["Ga", 0.0187, 0.3372, 0.8668], ["O", 0.6726, 0.3335, 0.6488], ["Si", 0.5756, 0.1986, 0.7884], ["O", 0.479, 0.9777, 0.9619], ["O", 0.7104, 0.5978, 0.9118], ["Ga", 0.1229, 0.6305, 0.8806], ["Si", 0.1367, 0.5231, 0.8076], ["Ga", 0.6355, 0.1585, 0.6657], ["O", 0.661, 0.3634, 0.7985], ["Si", 0.1303, 0.6504, 0.7298], ["O", 0.0056, 0.1483, 0.8077], ["Ga", 0.6859, 0.2218, 0.8486], ["O", 0.1729, 0.685, 0.8002], ["O", 0.1847, 0.3215, 0.8651], ["O", 0.8482, 0.0224, 0.6974], ["O", 0.0374, 0.4763, 0.7252], ["O", 0.1646, 0.154, 0.9183], ["O", 0.2457, 0.0676, 0.7567], ["Si", 0.5747, 0.2142, 0.718], ["O", 0.0269, 0.6899, 0.7518], ["O", 0.1647, 0.8521, 0.648], ["O", 0.9254, 0.8666, 0.7421], ["O", 0.5463, 0.8927, 0.7159], ["Ga", 0.0008, 0.6491, 0.9391], ["O", 0.574, 0.7455, 0.9036], ["O", 0.1599, 0.7399, 0.6994], ["O", 0.489, 0.5223, 0.6498], ["O", 0.2098, 0.3902, 0.6508], ["O", 0.0493, 0.4347, 0.9011], ["Ga", 0.175, 0.4981, 0.9379], ["Ga", 0.7276, 0.5552, 0.8006], ["O", 0.3687, 0.5988, 0.6981], ["Ga", 0.8393, 0.9846, 0.9472], ["O", 0.4132, 0.0992, 0.8025], ["O", 0.5814, 0.8521, 0.8484], ["Ga", 0.7285, 0.0402, 0.724], ["Ga", 0.6712, 0.7627, 0.8312], ["O", 0.7094, 0.1903, 0.7045], ["O", 0.0049, 0.5292, 0.6491], ["O", 0.4921, 0.4739, 0.9629], ["Si", 0.2945, 0.3786, 0.7772], ["Si", 0.2683, 0.0998, 0.7913], ["O", 0.0071, 0.9915, 0.9653], ["Ga", 0.8631, 0.19, 0.8004], ["O", 0.6136, 0.6082, 0.7075], ["Ga", 0.1564, 0.1391, 0.8781], ["O", 0.8767, 0.6403, 0.7034], ["Ga", 0.093, 0.7699, 0.822], ["Ga", 0.1011, 0.009, 0.7308], ["O", 0.2654, 0.9551, 0.9163], ["Ga", 0.3429, 0.9802, 0.8784], ["Si", 0.4358, 0.7271, 0.7251], ["O", 0.9557, 0.6307, 0.8956], ["O", 0.5362, 0.1441, 0.8747], ["Si", 0.8941, 0.704, 0.7374], ["O", 0.6934, 0.8612, 0.6479], ["O", 0.842, 0.1572, 0.7562], ["O", 0.3266, 0.664, 0.9625], ["O", 0.3187, 0.1655, 0.9647], ["O", 0.8475, 0.1475, 0.9621], ["O", 0.1802, 0.3474, 0.9629], ["O", 0.1485, 0.8278, 0.9635], ["Ga", 0.0138, 0.335, 0.7494], ["O", 0.8106, 0.1422, 0.648], ["O", 0.1962, 0.8108, 0.858], ["Si", 0.5755, 0.5762, 0.7422], ["O", 0.8531, 0.2172, 0.848], ["O", 0.8344, 0.8719, 0.8098], ["O", 0.1864, 0.677, 0.9207], ["O", 0.6177, 0.3751, 0.7102], ["O", 0.5274, 0.6941, 0.7503], ["O", 0.9898, 0.3921, 0.7904], ["Si", 0.3521, 0.5431, 0.6639], ["Si", 0.4883, 0.7781, 0.8779], ["O", 0.3519, 0.6153, 0.8683], ["O", 0.9779, 0.02, 0.6467], ["O", 0.4606, 0.428, 0.8688], ["O", 0.007, 0.0079, 0.8571], ["O", 0.0139, 0.5039, 0.9621], ["O", 0.2917, 0.7033, 0.7429], ["O", 0.8469, 0.6474, 0.9621], ["O", 0.3481, 0.6732, 0.6457], ["O", 0.1671, 0.3059, 0.7523], ["O", 0.7591, 0.7335, 0.8661], ["Ga", 0.3251, 0.3183, 0.9392], ["O", 0.4484, 0.4329, 0.7591], ["Si", 0.4966, 0.2943, 0.8787], ["Si", 0.8337, 0.005, 0.6624], ["Ga", 0.6938, 0.5288, 0.6832], ["O", 0.5676, 0.173, 0.7531], ["O", 0.4904, 0.3132, 0.9154], ["O", 0.3156, 0.4601, 0.915], ["Si", 0.7279, 0.7519, 0.9015], ["Ga", 0.1694, 0.0096, 0.9424], ["O", 0.1214, 0.965, 0.8096], ["Ga", 0.0202, 0.6833, 0.6709], ["O", 0.2662, 0.4905, 0.7982], ["O", 0.8245, 0.6498, 0.65], ["O", 0.4985, 0.0026, 0.6461]]}, "structure_after_r2scan": {"lattice_angstrom": [[9.228, 5.328, 0.0], [-9.228, 5.328, 0.0], [0.0, 0.0, 44.825]], "sites_fractional": [["Si", 0.0012, 0.5061, 0.6127], ["Si", 0.1678, 0.8377, 0.6112], ["Si", 0.9996, 0.0069, 0.6105], ["Si", 0.1748, 0.3435, 0.6136], ["Si", 0.3362, 0.6716, 0.6101], ["Si", 0.3339, 0.1672, 0.6127], ["Si", 0.4996, 0.5044, 0.612], ["Si", 0.6693, 0.8388, 0.611], ["Si", 0.4998, 0.0034, 0.6111], ["Si", 0.6702, 0.3402, 0.6112], ["Si", 0.8318, 0.6667, 0.6128], ["Si", 0.8341, 0.1687, 0.6095], ["C", 0.1682, 0.6706, 0.5975], ["C", 0.3337, 0.0022, 0.5971], ["C", 0.1694, 0.173, 0.5986], ["C", 0.336, 0.5043, 0.5966], ["C", 0.5027, 0.8382, 0.5974], ["C", 0.5009, 0.3374, 0.5988], ["C", 0.6671, 0.6695, 0.5986], ["C", 0.8334, 0.0035, 0.5956], ["C", 0.6684, 0.1718, 0.5973], ["C", 0.8348, 0.5042, 0.5971], ["C", 0.9986, 0.8365, 0.5985], ["C", 0.0033, 0.3376, 0.5995], ["Si", 0.1668, 0.6673, 0.5554], ["Si", 0.3331, 1.0, 0.5553], ["Si", 0.1674, 0.1683, 0.5559], ["Si", 0.3337, 0.5001, 0.555], ["Si", 0.5004, 0.8342, 0.5552], ["Si", 0.4999, 0.3342, 0.5558], ["Si", 0.6666, 0.6668, 0.5557], ["Si", 0.8331, 0.0004, 0.5544], ["Si", 0.6669, 0.1676, 0.5551], ["Si", 0.8336, 0.5008, 0.5553], ["Si", 0.9993, 0.8333, 0.5557], ["Si", 0.0011, 0.3342, 0.5559], ["C", 0.1667, 0.5, 0.5413], ["C", 0.3333, 0.8333, 0.5413], ["C", 0.1667, 1.0, 0.5413], ["C", 0.3333, 0.3333, 0.5413], ["C", 0.5, 0.6667, 0.5413], ["C", 0.5, 0.1667, 0.5413], ["C", 0.6667, 0.5, 0.5413], ["C", 0.8333, 0.8333, 0.5413], ["C", 0.6667, 1.0, 0.5413], ["C", 0.8333, 0.3333, 0.5413], ["C", 0.0, 0.6667, 0.5413], ["C", 0.0, 0.1667, 0.5413], ["Si", 0.1667, 0.5, 0.499], ["Si", 0.3333, 0.8333, 0.499], ["Si", 0.1667, 1.0, 0.499], ["Si", 0.3333, 0.3333, 0.499], ["Si", 0.5, 0.6667, 0.499], ["Si", 0.5, 0.1667, 0.499], ["Si", 0.6667, 0.5, 0.499], ["Si", 0.8333, 0.8333, 0.499], ["Si", 0.6667, 1.0, 0.499], ["Si", 0.8333, 0.3333, 0.499], ["Si", 0.0, 0.6667, 0.499], ["Si", 0.0, 0.1667, 0.499], ["C", 0.1667, 0.6667, 0.485], ["C", 0.3333, 0.0, 0.485], ["C", 0.1667, 0.1667, 0.485], ["C", 0.3333, 0.5, 0.485], ["C", 0.5, 0.8333, 0.485], ["C", 0.5, 0.3333, 0.485], ["C", 0.6667, 0.6667, 0.485], ["C", 0.8333, 0.0, 0.485], ["C", 0.6667, 0.1667, 0.485], ["C", 0.8333, 0.5, 0.485], ["C", 0.0, 0.8333, 0.485], ["C", 0.0, 0.3333, 0.485], ["Si", 0.1667, 0.6667, 0.4428], ["Si", 0.3333, 0.0, 0.4428], ["Si", 0.1667, 0.1667, 0.4428], ["Si", 0.3333, 0.5, 0.4428], ["Si", 0.5, 0.8333, 0.4428], ["Si", 0.5, 0.3333, 0.4428], ["Si", 0.6667, 0.6667, 0.4428], ["Si", 0.8333, 0.0, 0.4428], ["Si", 0.6667, 0.1667, 0.4428], ["Si", 0.8333, 0.5, 0.4428], ["Si", 0.0, 0.8333, 0.4428], ["Si", 0.0, 0.3333, 0.4428], ["C", 1.0, 0.5, 0.4289], ["C", 0.1667, 0.8333, 0.4289], ["C", 0.0, 0.0, 0.4289], ["C", 0.1667, 0.3333, 0.4289], ["C", 0.3333, 0.6667, 0.4289], ["C", 0.3333, 0.1667, 0.4289], ["C", 0.5, 0.5, 0.4289], ["C", 0.6667, 0.8333, 0.4289], ["C", 0.5, 1.0, 0.4289], ["C", 0.6667, 0.3333, 0.4289], ["C", 0.8333, 0.6667, 0.4289], ["C", 0.8333, 0.1667, 0.4289], ["Si", 1.0, 0.5, 0.3867], ["Si", 0.1667, 0.8333, 0.3867], ["Si", 0.0, 0.0, 0.3867], ["Si", 0.1667, 0.3333, 0.3867], ["Si", 0.3333, 0.6667, 0.3867], ["Si", 0.3333, 0.1667, 0.3867], ["Si", 0.5, 0.5, 0.3867], ["Si", 0.6667, 0.8333, 0.3867], ["Si", 0.5, 1.0, 0.3867], ["Si", 0.6667, 0.3333, 0.3867], ["Si", 0.8333, 0.6667, 0.3867], ["Si", 0.8333, 0.1667, 0.3867], ["C", 0.1667, 0.6667, 0.3726], ["C", 0.3333, 0.0, 0.3726], ["C", 0.1667, 0.1667, 0.3726], ["C", 0.3333, 0.5, 0.3726], ["C", 0.5, 0.8333, 0.3726], ["C", 0.5, 0.3333, 0.3726], ["C", 0.6667, 0.6667, 0.3726], ["C", 0.8333, 0.0, 0.3726], ["C", 0.6667, 0.1667, 0.3726], ["C", 0.8333, 0.5, 0.3726], ["C", 0.0, 0.8333, 0.3726], ["C", 0.0, 0.3333, 0.3726], ["H", 0.1667, 0.6667, 0.3487], ["H", 0.3333, 0.0, 0.3487], ["H", 0.1667, 0.1667, 0.3487], ["H", 0.3333, 0.5, 0.3487], ["H", 0.5, 0.8333, 0.3487], ["H", 0.5, 0.3333, 0.3487], ["H", 0.6667, 0.6667, 0.3487], ["H", 0.8333, 0.0, 0.3487], ["H", 0.6667, 0.1667, 0.3487], ["H", 0.8333, 0.5, 0.3487], ["H", 0.0, 0.8333, 0.3487], ["H", 0.0, 0.3333, 0.3487], ["Si", 0.9994, 0.496, 0.9999], ["Si", 0.1623, 0.8286, 0.0012], ["Si", 0.9993, 0.995, 0.0022], ["Si", 0.1653, 0.332, 0.0003], ["Si", 0.3332, 0.6643, 0.9993], ["Si", 0.3311, 0.1637, 0.0014], ["Si", 0.4963, 0.4928, 1.0], ["Si", 0.665, 0.8278, 0.9999], ["Si", 0.4955, 0.9923, 0.9977], ["Si", 0.6671, 0.3303, 0.9988], ["Si", 0.8352, 0.6607, 0.9992], ["Si", 0.833, 0.1601, 0.9982], ["C", 0.1657, 0.6636, 0.0138], ["C", 0.3311, 0.9961, 0.0135], ["C", 0.165, 0.1652, 0.0146], ["C", 0.3328, 0.4978, 0.0138], ["C", 0.4989, 0.8296, 0.0135], ["C", 0.4994, 0.3289, 0.0141], ["C", 0.6659, 0.66, 0.0127], ["C", 0.8324, 0.9956, 0.0144], ["C", 0.6648, 0.1613, 0.0116], ["C", 0.8336, 0.4956, 0.0139], ["C", 0.9976, 0.8281, 0.0148], ["C", 0.9978, 0.3295, 0.0132], ["Si", 0.1665, 0.6662, 0.0561], ["Si", 0.3332, 0.9992, 0.056], ["Si", 0.1662, 0.1669, 0.0565], ["Si", 0.3336, 0.5, 0.056], ["Si", 0.4997, 0.8328, 0.0557], ["Si", 0.5001, 0.3326, 0.0561], ["Si", 0.6666, 0.6652, 0.0556], ["Si", 0.8329, 0.9995, 0.0562], ["Si", 0.6662, 0.1654, 0.055], ["Si", 0.8335, 0.4992, 0.0559], ["Si", 0.9991, 0.8318, 0.0566], ["Si", 0.9992, 0.3325, 0.0558], ["C", 0.1667, 0.5, 0.0701], ["C", 0.3333, 0.8333, 0.0701], ["C", 0.1667, 1.0, 0.0701], ["C", 0.3333, 0.3333, 0.0701], ["C", 0.5, 0.6667, 0.0701], ["C", 0.5, 0.1667, 0.0701], ["C", 0.6667, 0.5, 0.0701], ["C", 0.8333, 0.8333, 0.0701], ["C", 0.6667, 1.0, 0.0701], ["C", 0.8333, 0.3333, 0.0701], ["C", 0.0, 0.6667, 0.0701], ["C", 0.0, 0.1667, 0.0701], ["Si", 0.1667, 0.5, 0.1123], ["Si", 0.3333, 0.8333, 0.1123], ["Si", 0.1667, 1.0, 0.1123], ["Si", 0.3333, 0.3333, 0.1123], ["Si", 0.5, 0.6667, 0.1123], ["Si", 0.5, 0.1667, 0.1123], ["Si", 0.6667, 0.5, 0.1123], ["Si", 0.8333, 0.8333, 0.1123], ["Si", 0.6667, 1.0, 0.1123], ["Si", 0.8333, 0.3333, 0.1123], ["Si", 0.0, 0.6667, 0.1123], ["Si", 0.0, 0.1667, 0.1123], ["C", 0.1667, 0.6667, 0.1264], ["C", 0.3333, 0.0, 0.1264], ["C", 0.1667, 0.1667, 0.1264], ["C", 0.3333, 0.5, 0.1264], ["C", 0.5, 0.8333, 0.1264], ["C", 0.5, 0.3333, 0.1264], ["C", 0.6667, 0.6667, 0.1264], ["C", 0.8333, 0.0, 0.1264], ["C", 0.6667, 0.1667, 0.1264], ["C", 0.8333, 0.5, 0.1264], ["C", 0.0, 0.8333, 0.1264], ["C", 0.0, 0.3333, 0.1264], ["Si", 0.1667, 0.6667, 0.1685], ["Si", 0.3333, 0.0, 0.1685], ["Si", 0.1667, 0.1667, 0.1685], ["Si", 0.3333, 0.5, 0.1685], ["Si", 0.5, 0.8333, 0.1685], ["Si", 0.5, 0.3333, 0.1685], ["Si", 0.6667, 0.6667, 0.1685], ["Si", 0.8333, 0.0, 0.1685], ["Si", 0.6667, 0.1667, 0.1685], ["Si", 0.8333, 0.5, 0.1685], ["Si", 0.0, 0.8333, 0.1685], ["Si", 0.0, 0.3333, 0.1685], ["C", 1.0, 0.5, 0.1824], ["C", 0.1667, 0.8333, 0.1824], ["C", 0.0, 0.0, 0.1824], ["C", 0.1667, 0.3333, 0.1824], ["C", 0.3333, 0.6667, 0.1824], ["C", 0.3333, 0.1667, 0.1824], ["C", 0.5, 0.5, 0.1824], ["C", 0.6667, 0.8333, 0.1824], ["C", 0.5, 1.0, 0.1824], ["C", 0.6667, 0.3333, 0.1824], ["C", 0.8333, 0.6667, 0.1824], ["C", 0.8333, 0.1667, 0.1824], ["Si", 1.0, 0.5, 0.2247], ["Si", 0.1667, 0.8333, 0.2247], ["Si", 0.0, 0.0, 0.2247], ["Si", 0.1667, 0.3333, 0.2247], ["Si", 0.3333, 0.6667, 0.2247], ["Si", 0.3333, 0.1667, 0.2247], ["Si", 0.5, 0.5, 0.2247], ["Si", 0.6667, 0.8333, 0.2247], ["Si", 0.5, 1.0, 0.2247], ["Si", 0.6667, 0.3333, 0.2247], ["Si", 0.8333, 0.6667, 0.2247], ["Si", 0.8333, 0.1667, 0.2247], ["C", 0.1667, 0.6667, 0.2388], ["C", 0.3333, 0.0, 0.2388], ["C", 0.1667, 0.1667, 0.2388], ["C", 0.3333, 0.5, 0.2388], ["C", 0.5, 0.8333, 0.2388], ["C", 0.5, 0.3333, 0.2388], ["C", 0.6667, 0.6667, 0.2388], ["C", 0.8333, 0.0, 0.2388], ["C", 0.6667, 0.1667, 0.2388], ["C", 0.8333, 0.5, 0.2388], ["C", 0.0, 0.8333, 0.2388], ["C", 0.0, 0.3333, 0.2388], ["H", 0.1667, 0.6667, 0.2626], ["H", 0.3333, 0.0, 0.2626], ["H", 0.1667, 0.1667, 0.2626], ["H", 0.3333, 0.5, 0.2626], ["H", 0.5, 0.8333, 0.2626], ["H", 0.5, 0.3333, 0.2626], ["H", 0.6667, 0.6667, 0.2626], ["H", 0.8333, 0.0, 0.2626], ["H", 0.6667, 0.1667, 0.2626], ["H", 0.8333, 0.5, 0.2626], ["H", 0.0, 0.8333, 0.2626], ["H", 0.0, 0.3333, 0.2626], ["O", 0.4228, 0.8711, 0.893], ["Ga", 0.627, 0.4555, 0.9408], ["O", 0.0952, 0.9735, 0.6913], ["O", 0.3857, 0.0423, 0.7053], ["O", 0.3333, 0.1581, 0.6484], ["O", 0.6446, 0.0935, 0.8024], ["O", 0.7157, 0.557, 0.7593], ["O", 0.6759, 0.8313, 0.964], ["O", 0.5777, 0.5648, 0.8134], ["O", 0.6612, 0.3943, 0.8663], ["O", 0.8787, 0.6139, 0.8293], ["O", 0.6725, 0.3426, 0.9627], ["Si", 0.965, 0.9797, 0.822], ["Ga", 0.3412, 0.8457, 0.9363], ["Si", 0.3121, 0.4491, 0.879], ["O", 0.3077, 0.1434, 0.8682], ["O", 0.0737, 0.4936, 0.8416], ["O", 0.8401, 0.9051, 0.9122], ["Ga", 0.2618, 0.0055, 0.6743], ["Ga", 0.7999, 0.587, 0.8714], ["O", 0.2668, 0.2272, 0.8], ["Ga", 0.9951, 0.3284, 0.8655], ["O", 0.6787, 0.3407, 0.6484], ["Si", 0.5545, 0.164, 0.788], ["O", 0.4755, 0.9756, 0.9616], ["O", 0.7019, 0.5988, 0.9129], ["Ga", 0.1148, 0.6223, 0.8812], ["Si", 0.1193, 0.5036, 0.8058], ["Ga", 0.6602, 0.1713, 0.6636], ["O", 0.6419, 0.3214, 0.8069], ["Si", 0.1097, 0.6152, 0.7279], ["O", 0.982, 0.1254, 0.8079], ["Ga", 0.6738, 0.2431, 0.8447], ["O", 0.1568, 0.6672, 0.7987], ["O", 0.1603, 0.3084, 0.8656], ["O", 0.8371, 0.0156, 0.6971], ["O", 0.027, 0.4429, 0.7208], ["O", 0.1522, 0.1467, 0.9189], ["O", 0.2104, 0.0318, 0.7569], ["Si", 0.5302, 0.1788, 0.7167], ["O", 0.9979, 0.6366, 0.7509], ["O", 0.1614, 0.8379, 0.6479], ["O", 0.8979, 0.8132, 0.7401], ["O", 0.5309, 0.8657, 0.7184], ["Ga", 0.9972, 0.648, 0.94], ["O", 0.5559, 0.7355, 0.9029], ["O", 0.1351, 0.717, 0.6996], ["O", 0.4905, 0.5141, 0.6501], ["O", 0.2088, 0.3814, 0.6501], ["O", 0.0373, 0.4302, 0.8998], ["Ga", 0.1712, 0.4978, 0.939], ["Ga", 0.7133, 0.5237, 0.8031], ["O", 0.3633, 0.5773, 0.6983], ["Ga", 0.8354, 0.9841, 0.9476], ["O", 0.3899, 0.0686, 0.8008], ["O", 0.5595, 0.8263, 0.8463], ["Ga", 0.7091, 0.0197, 0.7233], ["Ga", 0.6531, 0.739, 0.8305], ["O", 0.6702, 0.1593, 0.7042], ["O", 0.9999, 0.5171, 0.6484], ["O", 0.4845, 0.4707, 0.9628], ["Si", 0.2752, 0.3522, 0.7773], ["Si", 0.2445, 0.0713, 0.7909], ["O", 0.0009, 0.9864, 0.9651], ["Ga", 0.8424, 0.1678, 0.7985], ["O", 0.6082, 0.5837, 0.71], ["Ga", 0.1345, 0.1272, 0.8788], ["O", 0.8467, 0.5815, 0.7027], ["Ga", 0.0781, 0.7479, 0.8221], ["Ga", 0.0746, 0.9556, 0.7293], ["O", 0.2614, 0.953, 0.9158], ["Ga", 0.3314, 0.975, 0.8771], ["Si", 0.4206, 0.6992, 0.7263], ["O", 0.9516, 0.6314, 0.8971], ["O", 0.5199, 0.1448, 0.8699], ["Si", 0.865, 0.6499, 0.7364], ["O", 0.6932, 0.8601, 0.6476], ["O", 0.8282, 0.1343, 0.7543], ["O", 0.3241, 0.6616, 0.9627], ["O", 0.3138, 0.1622, 0.9646], ["O", 0.8449, 0.1476, 0.9621], ["O", 0.1743, 0.3444, 0.9633], ["O", 0.1481, 0.8271, 0.9635], ["Ga", 0.9996, 0.3086, 0.7474], ["O", 0.8162, 0.1442, 0.6478], ["O", 0.1843, 0.7985, 0.8577], ["Si", 0.5581, 0.5454, 0.744], ["O", 0.8297, 0.2182, 0.845], ["O", 0.8188, 0.8475, 0.8098], ["O", 0.1837, 0.6732, 0.9208], ["O", 0.5609, 0.3268, 0.7023], ["O", 0.5071, 0.6615, 0.752], ["O", 0.9741, 0.3719, 0.7879], ["Si", 0.3494, 0.5313, 0.6637], ["Si", 0.4715, 0.7673, 0.8767], ["O", 0.3274, 0.6048, 0.8693], ["O", 0.9785, 0.022, 0.6463], ["O", 0.4372, 0.4176, 0.8685], ["O", 0.9892, 0.9926, 0.8575], ["O", 0.0113, 0.502, 0.9623], ["O", 0.2701, 0.6698, 0.7419], ["O", 0.8472, 0.6497, 0.9624], ["O", 0.3498, 0.6652, 0.6463], ["O", 0.1528, 0.2829, 0.7518], ["O", 0.7447, 0.7257, 0.8665], ["Ga", 0.3138, 0.3129, 0.9396], ["O", 0.4306, 0.4011, 0.7601], ["Si", 0.4784, 0.2879, 0.8786], ["Si", 0.8335, 0.0014, 0.6621], ["Ga", 0.6675, 0.4978, 0.6814], ["O", 0.5562, 0.1859, 0.7529], ["O", 0.4772, 0.3085, 0.9153], ["O", 0.3005, 0.452, 0.9151], ["Si", 0.713, 0.7494, 0.9017], ["Ga", 0.1654, 0.0063, 0.9426], ["O", 0.1019, 0.9421, 0.8107], ["Ga", 0.0022, 0.6655, 0.6699], ["O", 0.2486, 0.4677, 0.7974], ["O", 0.8255, 0.65, 0.6499], ["O", 0.5064, 0.0146, 0.6473]]}, "definitions": "The barrier for holes is the channel's valence edge less the insulator's, and that for electrons is the insulator's conduction edge less the channel's. By our own rule, the glass's valence edge passes over one filled level for every 20 anions, which in oxides usually puts it 0.2 to 0.7 eV under the highest, and with nitrogen can put it further. Its conduction edge passes over up to as many empty levels that are spread over fewer than ten atoms.", "run_times": ["r²SCAN and HSE06 on the channel's crystal (8 atoms): 8 s on 16 vCPUs (Intel Xeon).", "melt, quench and vibrations of the glass with PET-MAD, 6 runs (116 atoms): 2,761 to 3,453 s each on 4 vCPUs (AMD EPYC).", "r²SCAN relaxation of the glass in the DFT code, 6 runs (116 atoms): 217 to 787 s each on 16 vCPUs (AMD EPYC, Intel Xeon).", "levels of the glass in the DFT code, once with HSE06 and twice with dielectric-dependent PBE0, 6 runs (116 atoms): 516 to 884 s each on 16 vCPUs (AMD EPYC, Intel Xeon).", "melt and quench of the insulator on the channel with PET-MAD, 10 runs (288 atoms): 755 to 1,846 s each on 16 vCPUs (AMD EPYC, Intel Xeon).", "r²SCAN relaxation of the stack in the DFT code, 10 runs (384 atoms): 167 to 517 s each on 16 vCPUs (AMD EPYC, Intel Xeon)."]}